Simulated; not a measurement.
{"formula": "IrAs2", "space_group": "P2_1/c", "property": "relaxed structure and ground state", "method": {"name": "rVV10", "program": "VASP 6.6.1", "in_general": "The crystal is relaxed with density functional theory in VASP, a plane-wave PAW code, using rVV10, a nonlocal van der Waals functional, with spin. DFT starts from a learned potential's guess (PET-MAD or PET-OMat) where that lies near the starting structure, and from the starting structure too where the guess goes far. A few collinear magnetic orders are tried wherever a moment survives, and the relaxation keeps the starting symmetry unless such an order lowers it. All this is at 0 K, for perfectly ordered crystals, without zero-point energy, spin–orbit coupling or a Hubbard U. VASP gives the energies, forces and stresses, and our own optimiser moves the atoms and the cell, with the stress corrected for the finite cutoff."}, "values": {"volume_Å3_per_atom": 18.71, "density_g_per_cm3": 10.12, "formation_energy_eV_per_atom": -0.4, "band_gap_eV": 0.71, "least_direct_gap_eV": 0.77, "magnetic_order": "none"}, "structure": {"cell": {"a": 6.208, "b": 6.218, "c": 6.312, "beta": 112.89}, "sites": [["Ir", "4e", 0.2278, 0.0004, 0.2086], ["As", "4e", 0.1618, 0.129, 0.8165], ["As", "4e", 0.346, 0.6266, 0.1261]], "relaxed_in": "rVV10", "starting_structure": "a measured one from the Crystallography Open Database", "before_relaxation": {"space_group": "P2_1/c", "cell": {"a": 6.055, "b": 6.072, "c": 6.159, "beta": 113.2}, "sites": [["Ir", "4e", 0.218, 0, 0.207], ["As", "4e", 0.162, 0.134, 0.818], ["As", "4e", 0.349, 0.625, 0.13]]}}, "measured": ["Measured at an unlisted temperature: a = 6.055 Å, b = 6.072 Å, c = 6.159 Å and β = 113.20° (Acta Chemica Scandinavica, 1971; COD 9009907). The relaxed volume is 7.8% larger. In the measured cell, the relaxed fractional coordinates put every atom within 0.06 Å of its measured place. One Ir atom's nearest Ir in the measured crystal lies at 2.86 Å, and in the relaxed one those two lie 3.02 Å apart. Either the calculation or the measurement may be at fault, since published coordinates are often much less sure than the cell."], "notes_on_the_results": {"notes": ["Relaxed IrAs₂: space group P2_1/c, 12 atoms in the primitive cell, 18.71 Å³ per atom, 10.12 g/cm³", "Neighbours: Ir has 6 As at 2.48 to 2.57 Å and 1 Ir at 3.02 Å [IrAs₆ octahedron, angles 81 to 105°]. As1 has 3 Ir (2 at 2.48 and 1 at 2.49 Å) and 1 As at 2.52 Å. As2 has 1 As at 2.52 Å and 3 Ir (1 at 2.55, 1 at 2.56 and 1 at 2.57 Å).", "Formation energy: −0.400 eV per atom, from fcc Ir (space group Fm-3m) and grey As (space group R-3m).", "Magnetism: no moments survive from a start with parallel spins.", "Band gap (rVV10): 0.71 eV, indirect, from the zone-boundary point k = (0.5, 0, 0) to the zone-boundary point k = (0.5, 0.5, −0.5). The least direct gap is 0.77 eV, at a point near k = (0.41, 0.48, −0.54). Here k is in the reciprocal axes of the conventional cell."]}, "run_times": {"this_calculation": ["VASP, rVV10 single point, 3 runs (12 atoms): from 50 s (3×3×3 k-mesh, spin-polarised, light settings) to 2.5 min (128 k-points) on 16 vCPUs (AMD EPYC), summing to 4.8 min.", "The learned potential PET-OMat, finite-difference Hessian to precondition DFT's relaxation (12 atoms): 10 s on 4 vCPUs (AMD EPYC).", "VASP, rVV10 relaxation (12 atoms, 48 k-points, 4 steps): 4.0 min on 16 vCPUs (AMD EPYC).", "VASP, rVV10 single point with band energies (12 atoms, 96 k-points, bands at 297 k-points): 5.9 min on 16 vCPUs (AMD EPYC).", "Together these used 3.9 vCPU-hours."]}}